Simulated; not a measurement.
{"formula": "Y2Au3Al5", "space_group": "Cmc2_1", "property": "Mössbauer parameters", "of": {"nucleus": "197Au"}, "method": {"name": "r²SCAN", "program": "dft", "known_error": "Those of linear gold(I) were 11 to 38% too small, and those of square-planar gold(III) up to 1.9 mm/s off, most of all where the measured one is near zero."}, "notes": ["Spin–orbit coupling is left out, which can move the gradients at and beside Au. In our tests it moved some heavy elements' by next to nothing, and Bi's in Bi₂Se₃ by over half.", "Where the asymmetry is near 1, the signs and Vzz's axis say little.", "The line was fitted to shifts from −1.47 to +2.45 mm/s, so one outside that range may be further off."], "values": {"sites": {"Au1": {"isomer_shift_mm_per_s": null, "quadrupole_splitting_mm_per_s": 1.28, "Vzz_1e21_V_per_m2": 10.5, "asymmetry": 0.98}, "Au2": {"isomer_shift_mm_per_s": null, "quadrupole_splitting_mm_per_s": 0.68, "Vzz_1e21_V_per_m2": 6.37, "asymmetry": 0.05, "Vzz_axis": "at 62° to its shortest bond (to Al)"}, "Au3": {"isomer_shift_mm_per_s": null, "quadrupole_splitting_mm_per_s": -0.86, "Vzz_1e21_V_per_m2": -8.05, "asymmetry": 0.16, "Vzz_axis": "along a"}}}, "structure": {"cell": {"a": 4.325, "b": 25.103, "c": 6.971}, "sites": [["Y", "4a", 0, 0.0186, 0], ["Y", "4a", 0, 0.3253, 0.0137], ["Au", "4a", 0, 0.1086, 0.7391], ["Au", "4a", 0, 0.2744, 0.5333], ["Au", "4a", 0, 0.4492, 0.7812], ["Al", "4a", 0, 0.102, 0.3538], ["Al", "4a", 0, 0.207, 0.8291], ["Al", "4a", 0, 0.2094, 0.2318], ["Al", "4a", 0, 0.3782, 0.4921], ["Al", "4a", 0, 0.4464, 0.1681]], "relaxed_in": "r²SCAN", "starting_structure": "a calculated one from the Alexandria database"}, "ground_state": {"method": "r²SCAN", "program": "dft", "energy_above_hull_meV_per_atom": 18, "magnetic_order": "none"}, "notes_on_the_results": {"notes": ["The parameters are for atoms at rest. Velocities are for the γ ray of 77.3 keV. The splitting has the sign of eQVzz, for the ground level's tabulated quadrupole moment Q of +547 mb (Stone, IAEA, INDC(NDS)-0833, 2021). A site's number counts its element's sites in the structure's order.", "At Au1 the isomer shift comes out as +5.07 mm/s.", "At Au1 the asymmetry is so near 1 that the quadrupole splitting and Vzz have no sign.", "At Au2 the isomer shift comes out as +4.55 mm/s.", "At Au3 the isomer shift comes out as +4.88 mm/s.", "By Löwdin's projections in the DFT code, Au1's d orbitals hold 9.50 electrons, and dxy + dx²−y² − (dxz + dyz)/2 − dz² is +0.01, with z along the axis of Vzz; Au2's d orbitals hold 9.50 electrons, and dxy + dx²−y² − (dxz + dyz)/2 − dz² is −0.01, with z along the axis of Vzz; Au3's d orbitals hold 9.49 electrons, and dxy + dx²−y² − (dxz + dyz)/2 − dz² is +0.01, with z along the axis of Vzz. These counts move charge from anions to cations, so they compare only between sites with like neighbours, and to about 0.03 electron. A positive imbalance makes Vzz more positive, but uneven p orbitals, which aren't counted, often outweigh it.", "The isomer shift is against a source in Pt, from the density at the nucleus by a straight line that is fitted to the measured shifts of 12 sites. It misses those by nearly a fifth of their range, so the shift isn't given as a value.", "The remaining notes are on the crystal's structure and ground state.", "Another structure of this formula, one from OQMD in space group Ibam, lies 11 meV per atom below the crystal."]}, "run_times": {"this_property": ["r²SCAN single point with electric field gradients (20 atoms, 560 k-points): 4.9 min on 4 vCPUs (Intel Xeon).", "r²SCAN single point with electric field gradients on a coarser k-mesh as a check (20 atoms, 288 k-points): 2.3 min on 4 vCPUs (Intel Xeon).", "r²SCAN single point (20 atoms, 288 k-points): 42 s on 16 vCPUs (Intel Xeon).", "Together these used 40 vCPU-minutes."]}}